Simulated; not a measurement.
{"formula": "Cs2Fe2Br7", "space_group": "Cm", "property": "effective masses", "method": {"name": "r²SCAN+U+rVV10 without spin–orbit coupling or phonons, as the bare bands' conductivity masses, averaged over each edge's carriers at 300 K", "program": "The DFT code and BoltzTraP2 26.3.1"}, "notes": ["A carrier's mass is the harmonic mean over directions.", "The distance to the next band is the least at one k-point, among the states within 0.1 eV of the edge.", "The moments are held in their order, which a real crystal may have lost at 300 K. Another order, even of nearly the same energy, can halve or double a heavy mass.", "Values are capped at 50 mₑ. A heavier mass is only rough, and the interpolation's noise can make it far too light.", "These masses can depend strongly on the U, and with the same U two codes differed by a quarter in one of our tests. Real carriers in such a crystal may hop as small polarons, which are left out.", "The remaining notes are on the crystal's structure and ground state.", "In our tests on five chlorides and bromides, the gap in r²SCAN with a U was up to 1.5 eV too narrow.", "r²SCAN+U+rVV10 can choose the wrong magnetic order, or give one to a crystal that really has none.", "With a U, an order of the d orbitals can distort a crystal far more than it really does."], "caution": "Some of these results are doubtful; see the notes after them.", "values": {"electron_mass_mₑ": "over 50", "electron_masses_by_direction_mₑ": {"at 22° from [101]": "over 50", "at 17° from [10−1]": "over 50", "along b": "over 50"}, "electron_density_of_states_mass_mₑ": 17, "effective_density_of_conduction_states_at_300_K_per_cm3": 1.7e+21, "distance_to_the_next_conduction_band_of_its_spin_eV": 0.23, "hole_mass_mₑ": "over 50", "hole_masses_by_direction_mₑ": {"at 27° from the normal to the ab plane": "over 50", "along b": "over 50", "at 8° from [10−1]": "over 50"}, "hole_density_of_states_mass_mₑ": 18, "effective_density_of_valence_states_at_300_K_per_cm3": 2e+21, "distance_to_the_next_valence_band_of_its_spin_eV": 0.47}, "structure": {"cell": {"a": 12.222, "b": 12.498, "c": 6.419, "beta": 121.54}, "sites": [["Cs", "4b", 0, 0.2047, 0], ["Fe", "2a", 0.2304, 0, 0.6074], ["Fe", "2a", 0.721, 0, 0.3497], ["Br", "2a", 0.2581, 0, 0.2681], ["Br", "2a", 0.5013, 0, 0.0273], ["Br", "2a", 0.7347, 0, 0.7282], ["Br", "4b", 0.18, 0.1735, 0.6886], ["Br", "4b", 0.3159, 0.3421, 0.3172]], "relaxed_in": "r²SCAN+U+rVV10 (U = 2.5 eV on Fe)", "starting_structure": "a calculated one from the Alexandria database"}, "ground_state": {"method": "r²SCAN+U+rVV10", "program": "dft", "energy_above_hull_meV_per_atom": 86, "magnetic_order": "antiferromagnetic"}, "notes_on_the_results": {"notes": ["Electrons: 230 mₑ at 22° from [101], 880 at 17° from [10−1] and 1200 along b, with a harmonic mean of 470. Their density-of-states mass, with all bands and valleys, is 16.6 mₑ. At the edge's own wavevector, the next band of its spin lies 0.25 eV higher. Among the states within 0.1 eV of the edge, that vertical distance falls to about 0.23 eV.", "Holes: 650 mₑ at 27° from the normal to the ab plane, 760 along b and 1700 at 8° from [10−1], with a harmonic mean of 870. Their density-of-states mass, with all bands and valleys, is 18.2 mₑ. At the edge's own wavevector, the next band of its spin lies 0.48 eV lower. Among the states within 0.1 eV of the edge, that vertical distance falls to about 0.47 eV.", "The magnetic cell is twice as large as the crystal's primitive cell. That folds the bands, so the next band can be the same one, brought from another wavevector.", "The remaining notes are on the crystal's structure and ground state.", "The crystal's relaxation moved far from the starting structure.", "The crystal's relaxation began in space group C2/m with 11 atoms in the primitive cell, and didn't keep that symmetry."], "on_the_method": {"known_error": "We have no test on magnets or on bands as narrow as its electrons' and holes', whose masses depend strongly on the functional and the U, and whose real carriers often hop as small polarons."}}, "run_times": {"this_property": ["r²SCAN+U+rVV10 single point with band energies, 5 runs (22 atoms, 45 k-points, spin-polarised): from 63 s (bands at 23 k-points) to 9.9 min (bands at 40 k-points) on 16 vCPUs (Intel Xeon), summing to 29 min.", "BoltzTraP2, band interpolation and Boltzmann transport (22 atoms, 14 bands, 23 irreducible k-points): 5 s on 4 vCPUs (AMD EPYC).", "Together these used 7.8 vCPU-hours."]}}